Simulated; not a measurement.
{"formula": "Ba3Se4I2", "space_group": "C2/c", "property": "band gap under pressure", "method": {"name": "r²SCAN+rVV10, from cells of slightly less and more volume with the shape and atoms relaxed, at 0 K", "program": "dft", "known_error": "In our tests of r²SCAN on nine mostly stiff crystals without moments, the gap's dE/d ln V was on average 1.0 eV from the measured one and its dE/dP 7 meV per GPa, though a soft crystal's error per GPa can be many times that."}, "notes": ["The slopes leave out spin–orbit coupling, which can change them.", "The remaining notes are on the crystal's structure and ground state.", "The gap in r²SCAN+rVV10 is typically 20 to 30% too narrow, by our tests."], "caution": "Some of these results are doubtful; see the notes after them.", "structure": {"cell": {"a": 15.176, "b": 10.429, "c": 8.385, "beta": 103.35}, "sites": [["Ba", "4e", 0, 0.1645, 0.25], ["Ba", "8f", 0.1727, 0.4041, 0.7436], ["Se", "8f", 0.0374, 0.3986, 0.9995], ["Se", "8f", 0.1968, 0.295, 0.3857], ["I", "8f", 0.1325, 0.0983, 0.928]], "relaxed_in": "r²SCAN+rVV10", "starting_structure": "a calculated one from the Open Quantum Materials Database"}, "values": {"gap_slope_with_pressure_meV_per_GPa": -30.2, "gap_slope_with_log_volume_eV": 0.92, "least_direct_gap_slope_with_log_volume_eV": 0.69, "hydrostatic_bulk_modulus_GPa": 30.3}, "ground_state": {"method": "r²SCAN+rVV10", "program": "dft", "energy_above_hull_meV_per_atom": 0, "band_gap_eV": 1.91, "band_gap_with_spin_orbit_eV": 1.88, "magnetic_order": "none"}, "notes_on_the_results": {"notes": ["With 2% less and more volume (steps of 0.02 in ln V), and the shape and atoms relaxed, the pressure changes by +0.63 and −0.58 GPa, which is a bulk modulus of 30.3 GPa. Each 1% of volume changes a by 0.28%, b by 0.27% and c by 0.45%, and the angles too.", "The r²SCAN+rVV10 gap changes by −19 meV when squeezed and by +18 meV when stretched, so dE/d ln V is 0.92 eV and dE/dP is −30.2 meV per GPa.", "The least direct gap changes by −14 meV when squeezed and by +14 meV when stretched, so its dE/d ln V is 0.69 eV and its dE/dP is −22.7 meV per GPa.", "A slope of under 1 eV in the volume is within the method's error, so even its sign is unsure."]}, "run_times": {"this_property": ["r²SCAN+rVV10 relaxation in a fixed cell, 7 runs (18 atoms, 64 k-points): from 23 s (1 step) to 74 s (5 steps) on 16 vCPUs (Intel Xeon), summing to 5.7 min.", "r²SCAN+rVV10 single point with band energies, 3 runs (18 atoms, 18 k-points, bands at 36 k-points): 24 to 28 s each on 16 vCPUs (Intel Xeon), summing to 80 s.", "Together these used 1.9 vCPU-hours."]}}